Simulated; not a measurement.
{"formula": "Cs3AsSe4", "space_group": "Pnma", "property": "orbital make-up of the electronic states", "method": {"name": "r²SCAN+rVV10, with Löwdin's projections of the states", "program": "our DFT code", "known_error": "In our tests on 61 crystals, our DFT code and VASP agreed within 0.05 eV on a centre and 1 point on a share nine times in ten, but another choice of orbitals often changes a share by 10 to 60% of itself, and typically moves a centre by 0.1 eV, or by 0.3 for an early metal's d and 0.7 for a metal's p."}, "notes": ["Our DFT code projects the states on free atoms' orbitals, made orthogonal by Löwdin's method, and our own script averages over energy, so counts and shares are approximate.", "A shell's centre is the mean energy of the middle 80% of its filled states, over all its element's atoms, and its marks are the means around their 10% and 90% points. Its count includes its share of the bonds, so a formally empty shell has one too.", "Energies are from the valence-band top, and states are counted down to −17 eV. A shell may have gaps between its marks, so its centre is a mean and needn't be a level. Weight in a distant band can pull a mark far out, and the centre too.", "The shares of the highest filled and the lowest empty state are means over any states that are degenerate with them. Those within 0.3 eV can differ, since a flatter band nearby can outweigh that state.", "The rest of the states lies in shells that aren't named, such as most elements' outer s, or in no orbital, as between the atoms. Most metals' empty p shells aren't projected on, so their neighbours' counts and shares take in part of that weight.", "The empty d shell of Cs isn't projected on, so the other atoms' shares take in part of that weight.", "These states are calculated without spin–orbit coupling, which would split Cs 5p and Se 4p.", "The remaining notes are on the crystal's structure and ground state.", "The gap in r²SCAN+rVV10 is typically 20 to 30% too narrow, by our tests."], "structure": {"cell": {"a": 9.973, "b": 11.903, "c": 10.132}, "sites": [["Cs", "4c", 0.1548, 0.25, 0.0959], ["Cs", "8d", 0.0389, 0.5391, 0.3018], ["As", "4c", 0.2277, 0.25, 0.5263], ["Se", "4c", 0.0143, 0.25, 0.4308], ["Se", "4c", 0.2088, 0.25, 0.7544], ["Se", "8d", 0.1606, 0.5878, 0.962]], "relaxed_in": "r²SCAN+rVV10", "starting_structure": "a calculated one from the Materials Project"}, "values": {"filled_shells": {"Cs 5p": {"electrons_per_atom": 6.0, "centre_eV": -7.73, "lower_mark_eV": -8.2, "upper_mark_eV": -7.4}, "As 4s": {"electrons_per_atom": 1.5, "centre_eV": -12.07, "lower_mark_eV": -14.4, "upper_mark_eV": -8.2}, "As 4p": {"electrons_per_atom": 2.9, "centre_eV": null, "lower_mark_eV": null, "upper_mark_eV": -3.6}, "Se 4p": {"electrons_per_atom": 4.8, "centre_eV": -1.16, "lower_mark_eV": -4.4, "upper_mark_eV": -0.2}}, "shares_within_0.3_eV_of_the_valence_band_top_percent": {"Se 4p": 96, "the rest": 3}, "shares_within_0.3_eV_of_the_conduction_band_bottom_percent": {"Se 4p": 65, "As 4s": 22, "As 4p": 1, "the rest": 12}, "shares_of_the_highest_filled_state_percent": {"Se 4p": 98, "the rest": 2}, "shares_of_the_lowest_empty_state_percent": {"Se 4p": 58, "As 4s": 19, "the rest": 22}}, "ground_state": {"method": "r²SCAN+rVV10", "program": "our DFT code", "energy_above_hull_meV_per_atom": 0, "magnetic_order": "none"}, "notes_on_the_results": {"notes": ["Part of As 4p lies far down, among the s bands, which pull its lower mark down to −11.9 eV, and can pull its centre too, which comes out at −5.39 eV, so neither is given as a value.", "The highest energy at which Cs 5p holds most of the states is −7.23 eV, and the next band begins 3.35 eV above that."]}, "run_times": {"this_property": ["Our DFT code, r²SCAN+rVV10 single point with density of states (32 atoms, 3×3×3 k-mesh, 180-point k-mesh for the density of states): 3.0 min on 16 vCPUs (AMD EPYC)."]}}